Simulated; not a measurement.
{"molecule": "CFBr3", "what": "The cross section and rate for the ionisation of tribromofluoromethane by electrons, with its polarisability, in the gas", "formula": "CBr3F", "about": "Each species is calculated as one molecule in vacuum, in its lowest form found. Molecules are chosen to fill series, and some have never been made.", "series": ["The ions of MFBr3, in the gas", "The ions of CBr3X, in the gas", "The ions of CFX3, in the gas", "The ions of CF₄₋ₙBrₙ, in the gas", "The ions of CFBrₙ, in the gas"], "method": {"structure": "The lowest form found of the neutral, a singlet, from starts that the learned potential OrbMol-v2 proposed. It was relaxed in ωB97X-D3(BJ), in PySCF.", "cross_section": "The binary-encounter-Bethe (BEB) model of Kim and Rudd (Phys. Rev. A 50, 3954), a formula with no fitted constant, on the binding and kinetic energies of Hartree–Fock orbitals from PySCF 2.15.1. Those are in def2-TZVP. The level with the largest share (94%) of the orbital that ωB97X-D3(BJ)'s ion lacks is moved to ωB97M-V's vertical ionisation energy, as is any that lies above that, and the others keep Hartree–Fock's energies, which are often too deep. The rates depend strongly on those levels, so they're rougher than the peak. It's the total over all the ions that a collision gives, but leaves out excitation followed by autoionisation. Orbitals of like energies are listed together. Atoms beyond Ne have that basis uncontracted, and SBKJC core potentials, after Huo and Kim (Chem. Phys. Lett. 319, 576). Ionisation from those cores is left out.", "on_G₀W₀'s_levels": "The same sum, on ωB97X-D3(BJ)'s orbitals in that basis, with their binding energies from PySCF's G₀W₀ (density-fitted, by analytic continuation), and with no level moved. Each estimates a band of the photoelectron spectrum, without spin–orbit coupling, though beyond about 20 eV a real band often breaks up into satellites. Levels that DFT puts deeper than 40 eV only keep DFT's energies, and are marked so. A level's make-up is Löwdin's, in the free atoms' orbitals.", "dipole_and_polarisability": "ωB97M-V without its VV10 term, in PySCF, with all electrons in x2c-TZVPPall and diffuse functions. The polarisability is the electronic part alone, from the dipole in small static fields."}, "checks_against_measurements": ["On 13 measured peak cross sections of main-group molecules (etchants, CO2 and halides of Si, Ga, Ge and Sn), BEB on Hartree–Fock's levels is off by a mean of 1.54 Å² (20.6%), and it misses the limits that were set beforehand (20% in values, 50% in their differences, and 85% of those with the right sign). Its mean signed error is -9.8%, and its largest is 3.71 Å². Its differences between related molecules are 38% off, and 10 of the 11 that are clearly not zero have the right sign. On those 13, BEB on G₀W₀'s levels is off by 22.7%, and misses the limits too. On 7 more (alcohols, oxides of nitrogen and C2H2), which are too few to judge, the two are off by 12.5% and 20.6%, or 16.1% and 19.5% with a rough value for SiMe4.", "The rates, and the cross sections away from the peak, aren't checked.", "On 240 measured photoelectron bands up to 20 eV, of 50 small closed-shell molecules with no metal (matched in order), G₀W₀ is off by a mean of 0.24 eV (1.6%) and at most 1.0 eV, which passes the limit of 3% that was set beforehand. On 58 measured first bands of closed shells, many with heavy atoms, G₀W₀ is off by a mean of 0.15 eV (1.3%) and at most 0.5 eV, which passes the limit of 3% that was set beforehand. Radicals' aren't checked.", "On 16 measured polarisabilities (of hydrides, halides, three metallocenes and OsO4), ωB97M-V is off by a mean of 0.31 Å³ (3.6%), which passes the limit of 6% that was set beforehand, as do its trends. Its mean signed error is -2.2%, and its largest is 0.93 Å³. Its differences between related molecules are 11% off, and 23 of the 23 that are clearly not zero have the right sign."], "vertical_ionisation_energy_eV": {"ωB97M-V": 10.57, "PBE0-D3(BJ)": 10.2, "r²SCAN-D4": 10.0, "B2GP-PLYP-D3(BJ)": 10.41, "CCSD(T)": 10.6}, "Hartree–Fock_orbitals_[binding_eV,kinetic_eV,electrons]": [[11.2, 20.6, 2, "moved to the ionisation energy"], [11.6, 20.3, 4], [12.5, 21.4, 4], [12.9, 20.6, 2], [15.1, 35.0, 4], [19.3, 42.5, 2], [20.5, 71.7, 4], [24.1, 60.0, 2], [29.0, 15.1, 4], [31.8, 24.4, 2], [45.8, 99.2, 2], [312.9, 436.6, 2], [717.2, 1013.4, 2]], "BEB_cross_section_Å²": {"12 eV": 0.303, "15 eV": 2.11, "20 eV": 5.27, "30 eV": 9.44, "50 eV": 12.8, "70 eV": 13.4, "100 eV": 12.9, "200 eV": 10.1, "500 eV": 5.87, "1000 eV": 3.54}, "its_peak": {"eV": 71, "Å²": 13.4}, "BEB_rate_coefficient_for_Maxwellian_electrons_m³_per_s": {"kT = 2 eV": {"value": 2.9e-16, "with_the_methods'_highest_and_lowest_ionisation_energies": [2.8e-16, 3.3e-16]}, "kT = 3 eV": {"value": 2.6e-15, "with_the_methods'_highest_and_lowest_ionisation_energies": [2.6e-15, 2.9e-15]}, "kT = 5 eV": {"value": 1.8e-14, "with_the_methods'_highest_and_lowest_ionisation_energies": [1.8e-14, 1.9e-14]}, "kT = 10 eV": {"value": 9.5e-14, "with_the_methods'_highest_and_lowest_ionisation_energies": [9.5e-14, 9.8e-14]}}, "on_G₀W₀'s_levels": {"G₀W₀_levels_[binding_eV,kinetic_eV,electrons,make-up]": [[10.6, 20.8, 2, "100% Br 4p"], [11.0, 20.9, 4, "99% Br 4p"], [11.8, 23.0, 4, "94% Br 4p"], [12.2, 21.7, 2, "93% Br 4p"], [14.0, 46.6, 4, "49% Br 4p, 34% F 2p"], [17.8, 46.9, 2, "30% Br 4p, 28% F 2p"], [17.9, 58.9, 4, "57% F 2p"], [21.5, 60.4, 2, "41% F 2p, 25% Br 4s"], [25.2, 15.2, 4, "81% Br 4s"], [27.3, 24.6, 2, "58% Br 4s, 23% C 2s"], [39.3, 98.1, 2, "76% F 2s"], [286.4, 436.1, 2, "100% C 1s", "DFT's"], [675.4, 1012.8, 2, "100% F 1s", "DFT's"]], "BEB_cross_section_Å²": {"12 eV": 0.488, "15 eV": 2.69, "20 eV": 6.12, "30 eV": 10.7, "50 eV": 14.2, "70 eV": 14.8, "100 eV": 14.2, "200 eV": 11.1, "500 eV": 6.41, "1000 eV": 3.87}, "its_peak": {"eV": 69, "Å²": 14.8}, "BEB_rate_coefficient_for_Maxwellian_electrons_m³_per_s": {"kT = 2 eV": 3.7e-16, "kT = 3 eV": 3.3e-15, "kT = 5 eV": 2.2e-14, "kT = 10 eV": 1.1e-13}, "agreement": "Its first level, at 10.63 eV, is within 1% of ωB97M-V's vertical ionisation energy without its spin–orbit shift. Its peak is 11% above that on Hartree–Fock's levels, and its rate at kT = 3 eV is 23% above theirs."}, "in_ωB97M-V": {"dipole_moment_D": 0.57, "mean_polarisability_Å³": 11.7}, "atoms_in_ωB97X-D3(BJ)_Å": "C 0.000 0.000 0.000; F 0.988 -0.722 -0.550; Br 0.569 1.832 0.105; Br -0.361 -0.692 1.756; Br -1.561 -0.153 -1.109", "run_times": ["ωB97X-D3(BJ) relaxations of a neutral species, with its vibrations, and its single points in four functionals and with spin–orbit coupling, and its ions at that structure, its Hartree–Fock orbitals and its dipole in small fields, in PySCF (5 atoms): 851 s on 4 vCPUs (AMD EPYC).", "ωB97X-D3(BJ) single points of a neutral and its cation, with the neutral's Hartree–Fock orbitals and G0W0 levels, in PySCF (5 atoms): 87 s on 4 vCPUs (AMD EPYC)."]}